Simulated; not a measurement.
{"formula": "MgSnSe2", "space_group": "R-3m", "property": "spin–orbit splittings at the band edges", "method": {"name": "r²SCAN with spin–orbit coupling", "program": "dft", "known_error": "In our tests on 11 semiconductors with no atom heavier than tellurium, r²SCAN's split-off energies were typically 5% under the measured ones (in Carrier and Wei, arXiv:cond-mat/0403409), while its gaps are usually too narrow, and its spin splittings have had only one test against measurement (Sakano et al., arXiv:1205.3005)."}, "notes": ["The bands, and so the gap, were made self-consistent with spin–orbit coupling, with no atom moved.", "The crystal has an inversion, which with time reversal keeps every level twofold, so no band's spins are split.", "Coordinates of k are in the reciprocal axes of the conventional cell."], "values": {"r²SCAN_gap_without_the_coupling_eV": 0.6, "r²SCAN_gap_with_the_coupling_eV": 0.57, "valence_top_at": "zone-boundary point k = (0, 0, 1.5)", "conduction_bottom_at": "near k = (0.26, 0.26, 1.5)", "valence_spin_splitting_meV": 0, "valence_spin_splitting_coefficient_α_eV_Å": 0, "conduction_spin_splitting_meV": 0, "conduction_spin_splitting_coefficient_α_eV_Å": 0}, "structure": {"cell": {"a": 4.072, "c": 20.226}, "sites": [["Mg", "3a", 0, 0, 0], ["Sn", "3b", 0, 0, 0.5], ["Se", "6c", 0, 0, 0.2594]], "relaxed_in": "r²SCAN", "starting_structure": "a calculated one from the Alexandria database"}, "ground_state": {"method": "r²SCAN", "program": "dft", "energy_above_hull_meV_per_atom": 89, "magnetic_order": "none"}, "notes_on_the_results": {"notes": ["Without the coupling, neither edge is a threefold level that lies clear of the other bands, so no split-off energy is given.", "The remaining notes are on the crystal's structure and ground state.", "At its size, the gap in r²SCAN is typically 20 to 40% too narrow, by our tests, and can be under half the real one."]}, "run_times": {"this_property": ["r²SCAN+SOC single point with band energies (4 atoms, 196 k-points, with a search for the band edges over many further k-points): 5 s on 16 vCPUs (AMD EPYC)."]}}